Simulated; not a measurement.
{"property": "core-level binding energies and their shifts (XPS)", "surface": "β-Si₃N₄(0001) with 6.0 NH₂ and 6.0 NH per nm²", "species": "GaEt3 (triethylgallium), adsorbed whole. Its Ga is bonded to 1 N of the surface.", "structure_from": "r²SCAN+rVV10 in our DFT code relaxed it, after a search with a learned potential. It's the lowest structure found in which the adsorbate stays whole, and its reactions, which may lead lower, weren't searched for. In that functional it lies at -1.21 eV from the clean slab and the free adsorbate.", "series": ["Core levels after adsorption of compounds of Ga on β-Si₃N₄(0001) with 6.0 NH₂ and 6.0 NH per nm², changing the ligands", "Core levels after adsorption of GaEt3 on NHx-ended nitrides, changing the nitride", "Core levels after adsorption of GaEt3 on the metals, nitrides and oxides that meet in selective deposition, changing the surface", "Core levels after adsorption of GaEt3 on β-Si₃N₄(0001), changing how the surface is ended"], "slab": "The slab was cut from the bulk crystal, with five atomic planes. Its lowest layers are held at the bulk's places, and their cut bonds are capped with H. Its top was annealed with the learned potential PET-MAD-S 1.6, and r²SCAN+rVV10 then chose among several forms. Here its cell has 45 Si, 69 N, 60 H, Ga and 6 C in all, on 1.50 nm², which makes 0.67 of the added species per nm². The crystal's own narrow channels run straight through the slab, to its held back.", "definition": "A binding energy is the energy that takes one electron out of that atom's core shell, with the other electrons relaxed and the nuclei held, as in the main line of an X-ray photoelectron spectrum (XPS). It counts from the clean face's vacuum level, with the substrate's own lines held where they are on the clean face, as spectra are aligned in practice. A measured spectrum counts from the sample's Fermi level, and so lies several eV lower, so it's the distances between the lines here, the substrate's included, that compare with one. A shift is this line less the other, so that a positive one is a higher binding energy. Its initial-state part is the change in the depth of the shell's Kohn–Sham level without a hole, and its final-state part is the rest, which is negative where the hole is better screened. Satellites, multiplets and vibrations are left out.", "method": "Plane-wave PAW DFT in VASP 6.6.1, in r²SCAN, HSE06 and PBEsol, all on that one structure, with a cutoff of 450 eV, real-space projectors, Gaussian smearing of 0.05 eV, the Γ point, and the Coulomb kernel cut off across the vacuum. The PAW files are Si_GW, N_GW, H, Ga_d and C. Each energy is the difference of two self-consistent total energies, with and without the hole (ΔSCF). The hole is spherical and has no spin, and the rest of the core is frozen. The runs have no spin. The electron leaves the slab. Our own classical correction turns the thin slab, with a hole in every cell, into a thick solid with one hole. It treats the hole as a charge in a layered dielectric (after Komsa and Pasquarello, Phys. Rev. Lett. 110, 095505, 2013), whose permittivity is the slab's own answer to a field in r²SCAN. With a hole the bands' fillings are held, with few or no empty bands, so VASP's warnings of too few bands and of their order are expected. The energy is minimised until a step gains under 3 meV, or for at most 16 steps (twice, if those still gain over 30), in PBEsol from the ground state's orbitals, and then in each other functional from the last one's. That aims at the state which grows out of the ground state, though where the hole pulls an empty level down, electrons can drift into it. Charges are Bader's, from critic2, and count the hole's own. They're only a rough guide to a shift, since a hole makes its atom's basin swell, and the border between two atoms of one element moves easily. So a species' gain of Bader electrons overstates what the hole draws from the slab, most of all where its atom is bonded to the surface. A bond here is a distance within about 0.4 Å of the sum of two covalent radii.", "scale": "The calculation gives only differences, so each functional is made to match one measured line of each element, which no shift depends on: Ga 2p3/2 at 1116.4 eV from the Fermi level in gallium (as given by the X-Ray Data Booklet), with HSE06 made to match r²SCAN on GaMe3 gas instead; C 1s at 290.84 eV in CH4 gas (as given by Wang and Chong, 2025); N 1s at 405.52 eV in NH3 gas (as given by Jana and Herbert, 2023); Si 2p3/2 at 107.1 eV in SiH4 gas (our estimate from the 107.3 eV that Ozaki et al., 2016 give for Si 2p, which we take for the doublet's centre). ", "known_errors": "Our lab check was on OH, water and small molecules on oxides, half of them on TiO₂. r²SCAN missed 14 measured shifts between two lines of one element in one sample by 0.30 eV on average, or 11% of their mean size (HSE06 by 0.31 eV and PBEsol by 0.29 eV), and by 1.1 at most, and had the right sign in 14 of the 14 of 0.2 eV or more. It missed 4 distances between lines of unlike elements by 0.34 eV on average, or 0.16% (HSE06 by 0.26 eV and PBEsol by 0.53 eV), and by 0.5 at most. That met our own marks. It had no case like this one, with such a species on this sort of substrate, so these values' errors may be larger. The scale of Ga is set in a metallic crystal, and carries over to other materials less well. On such scales r²SCAN's binding energies of gases were off from measurements by -0.1 to +0.1 eV for Sn, -1.2 to -0.3 eV for Ti, -1.1 to -0.3 eV for Cr, +0.3 to +0.4 eV for Fe and +0.2 to +0.9 eV for Co (at most 0.3%), and no other element was tested. A distance between such a line and another element's has that error too, and shifts between like compounds should be surer. On the molecules by which we chose the PAW files, r²SCAN's shifts differed on average from those of all-electron PySCF, whose whole core relaxes, by 0.04 eV for Ga (2%; 4 molecules; 0.29 eV in the final-state part alone), 0.05 eV for C (1%; 10 molecules; 0.03 eV in the final-state part alone), 0.04 eV for N (1%; 8 molecules; 0.02 eV in the final-state part alone) and 0.18 eV for Si (7%; 6 molecules; 0.11 eV in the final-state part alone). In tests on a few insulators and semiconductors, a line moved by 0.03 eV on average and 0.16 at most with the holes twice as far apart, at the same coverage (21 holes, in PBEsol); by 0.03 eV on average and 0.10 at most with a thicker slab (9 holes, in PBEsol); by 0.01 eV on average and 0.08 at most with a finer k-mesh (15 holes, in PBEsol); by 0.03 eV on average and 0.13 at most with a cutoff of 600 eV and exact projectors (9 holes, in r²SCAN). Between our thin slabs of one compound, the distance of the substrate's own lines from each other varies by up to about 0.4 eV (0.7 in SrTiO₃). No shift of a surface species from a free molecule was checked against measurements, and such a one also has the error of the face's vacuum level. The lines are for this coverage, and include the field of the species in the other cells. In three PBEsol tests outside metals, a quarter of the coverage moved a line by 0.14 to 0.37 eV, or 14 to 27% of the species' change to the vacuum level. A line also depends on its structure: bonds 0.02 Å shorter moved one molecule's Hf 4f by 0.22 eV.", "substrate": {"about": "Its own lines are of a hole on one atom near the clean slab's middle, which is only 4 Å under its outermost atoms, moved by their initial-state shifts to the mean of that element's atoms there.", "binding_energy_eV": {"Si 2p3/2": {"r²SCAN": 104.67, "HSE06": 104.68, "PBEsol": 104.55}, "N 1s": {"r²SCAN": 400.42, "HSE06": 400.44, "PBEsol": 400.55}}, "standard_deviation_of_those_atoms'_levels_in_r²SCAN_eV": {"Si": 0.05, "N": 0.1}, "electronic_permittivity_in_the_slab's_middle_in_r²SCAN": 4.1, "change_of_the_vacuum_level_from_the_clean_face's_in_r²SCAN_eV": 0.88}, "lines": [{"line": "Ga 2p3/2", "atom": "Ga1", "which_is": "Ga in GaEt3, bonded to 3 C, and to N of the surface", "atoms_like_it_with_itself": 1, "bond_lengths_ang": {"C": [1.99, 1.99, 2.01], "surface N": [2.14]}, "height_over_the_clean_face's_outermost_heavy_atom_ang": 2.1, "binding_energy_eV": {"r²SCAN": 1119.83, "HSE06": 1119.81, "PBEsol": 1119.71}, "shifts": [{"from": "free GaEt3's Ga bonded to 3 C", "eV": {"r²SCAN": -2.93, "HSE06": -2.96, "PBEsol": -2.95}, "initial-state_part_in_r²SCAN_eV": -1.88, "final-state_part_in_r²SCAN_eV": -1.05}], "in_r²SCAN": {"bader_charge_without_and_with_the_hole_e": [1.29, 1.54], "species'_gain_of_bader_electrons_with_the_hole": 0.15, "correction_for_the_hole's_images_already_included_eV": 2.45}}, {"line": "C 1s", "atom": "C2", "which_is": "C in GaEt3, bonded to 2 H, C and Ga", "atoms_like_it_with_itself": 3, "bond_lengths_ang": {"H": [1.1, 1.1], "C": [1.53], "Ga": [1.99]}, "height_over_the_clean_face's_outermost_heavy_atom_ang": 2.6, "binding_energy_eV": {"r²SCAN": 287.3, "HSE06": 287.31, "PBEsol": 287.41}, "shifts": [{"from": "free GaEt3's C bonded to 2 H, C and Ga", "eV": {"r²SCAN": -2.18, "HSE06": -2.2, "PBEsol": -2.2}, "initial-state_part_in_r²SCAN_eV": -1.3, "final-state_part_in_r²SCAN_eV": -0.88}], "in_r²SCAN": {"bader_charge_without_and_with_the_hole_e": [-0.28, -1.14], "species'_gain_of_bader_electrons_with_the_hole": 0.09, "range_of_the_like_atoms'_initial-state_shifts_from_this_one_eV": [-0.04, 0.08], "correction_for_the_hole's_images_already_included_eV": 2.49}}, {"line": "C 1s", "atom": "C3", "which_is": "C in GaEt3, bonded to 3 H and C", "atoms_like_it_with_itself": 3, "bond_lengths_ang": {"H": [1.09, 1.09, 1.1], "C": [1.53]}, "height_over_the_clean_face's_outermost_heavy_atom_ang": 2.9, "binding_energy_eV": {"r²SCAN": 288.45, "HSE06": 288.44, "PBEsol": 288.45}, "shifts": [{"from": "free GaEt3's C bonded to 3 H and C", "eV": {"r²SCAN": -1.88, "HSE06": -1.89, "PBEsol": -1.9}, "initial-state_part_in_r²SCAN_eV": -0.95, "final-state_part_in_r²SCAN_eV": -0.93}], "in_r²SCAN": {"bader_charge_without_and_with_the_hole_e": [0.03, -1.06], "species'_gain_of_bader_electrons_with_the_hole": 0.07, "range_of_the_like_atoms'_initial-state_shifts_from_this_one_eV": [-0.06, 0.04], "correction_for_the_hole's_images_already_included_eV": 2.52}}, {"line": "N 1s", "atom": "N4", "which_is": "surface N bonded to 2 H and Si, and to Ga of the species", "atoms_like_it_with_itself": 1, "bond_lengths_ang": {"H": [1.02, 1.02], "Si": [1.77], "species Ga": [2.14]}, "hydrogen_bonds": ["donated to N, 2.06 Å from the H"], "height_over_the_clean_face's_outermost_heavy_atom_ang": 0.0, "binding_energy_eV": {"r²SCAN": 402.49, "HSE06": 402.52, "PBEsol": 402.46}, "shifts": [{"from": "the substrate's own line", "eV": {"r²SCAN": 2.07, "HSE06": 2.08, "PBEsol": 1.9}, "initial-state_part_in_r²SCAN_eV": 1.49, "final-state_part_in_r²SCAN_eV": 0.58}], "in_r²SCAN": {"bader_charge_without_and_with_the_hole_e": [-1.6, -1.45], "correction_for_the_hole's_images_already_included_eV": 2.2}}], "agreement_of_the_functionals": {"shifts_whose_sign_they_agree_on": 4, "shifts_whose_sign_they_disagree_on": 0, "their_mean_span": "0.06 eV, or 3% of the shifts' mean size"}, "clean_face's_top_atoms'_binding_energies_in_r²SCAN_eV": ["N bonded to 2 H and Si, 0.0 Å deep: 402.16", "N bonded to H and 2 Si, 1.5 Å deep: 400.95", "N bonded to 3 Si, 1.2 Å deep: 400.59", "N bonded to 3 Si, 2.9 Å deep: 400.64"], "structure": {"about": "In Å, with z along the outward normal. The atoms with lines are numbered, and the rest of the species and the slab's nearest atoms follow.", "cell_ang": [[13.158, 0.0, 0.0], [-6.579, 11.395, 0.0], [0.0, 0.0, 23.0]], "atoms": ["Ga1 0.00 0.00 0.00", "C2 1.10 1.59 0.46", "C3 0.28 2.85 0.74", "N4 -0.39 -0.06 -2.10", "H 0.89 3.71 1.02", "H -0.32 3.14 -0.13", "H -0.43 2.68 1.56", "H 1.66 1.31 1.37", "H 1.88 1.78 -0.29", "C -2.69 -1.22 0.25", "C -1.94 0.09 0.51", "H -2.23 -2.05 0.80", "H -3.74 -1.18 0.54", "H -2.68 -1.50 -0.81", "H -2.42 0.91 -0.04", "H -2.02 0.36 1.57", "C 0.91 -1.97 1.93", "C 0.81 -1.77 0.41", "H 1.54 -1.21 2.39", "H -0.07 -1.89 2.40", "H 1.32 -2.95 2.21", "H 0.19 -2.57 -0.02", "H 1.81 -1.87 -0.03", "H -0.99 -0.88 -2.10", "H -1.05 0.71 -2.26", "Si 0.63 -0.14 -3.56", "H 1.52 -3.42 -1.27", "H 1.28 2.77 -1.99", "H 3.23 -0.58 -1.29", "H -1.80 3.66 -2.00", "H 1.56 4.24 -1.29", "H -3.20 3.12 -1.27", "N 1.60 3.71 -2.15", "H 2.37 1.20 -2.92", "H -4.95 0.46 -1.29", "H -4.24 -2.51 -2.90", "H -1.24 -2.88 -2.77", "N 1.65 -1.50 -3.39", "N 1.61 1.24 -3.60", "H -3.05 0.34 -2.96", "N -2.57 0.96 -3.62", "N 1.54 -3.93 -2.14", "N -0.33 -0.07 -5.00", "H -3.40 -4.29 -1.34", "H -5.36 -1.02 -1.93", "N -2.74 -4.22 -2.10", "N -5.01 -0.10 -2.13"]}, "run_times": ["the ground state of a slab in VASP, in PBEsol and then r²SCAN and then HSE06, with its answer to a field (181 atoms): 1,572 s on 16 vCPUs (AMD EPYC).", "a core hole of a slab in VASP, in PBEsol and then r²SCAN and then HSE06, 4 runs (181 atoms): 772 to 1,634 s each on 16 vCPUs (AMD EPYC, Intel Xeon)."]}